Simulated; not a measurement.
{"molecule": "VCl3(SH)", "what": "The cross section and rate for the ionisation of trichloro(sulfanyl)vanadium by electrons, with its polarisability, in the gas", "formula": "HCl3SV", "ligands": {"SH": "sulfanyl"}, "about": "Each species is calculated as one molecule in vacuum, in its lowest form found. Molecules are chosen to fill series, and some have never been made.", "series": ["The ions of VCl3X, in the gas", "The ions of VCl₄₋ₙ(SH)ₙ, in the gas"], "method": {"structure": "The lowest form found of the neutral, a doublet, from starts that the learned potential OrbMol-v2 proposed. It was relaxed in ωB97X-D3(BJ), in PySCF.", "cross_section": "The binary-encounter-Bethe (BEB) model of Kim and Rudd (Phys. Rev. A 50, 3954), a formula with no fitted constant, on the binding and kinetic energies of Hartree–Fock orbitals from PySCF 2.15.1. Those are in def2-TZVP. The level with the largest share (50%) of the orbital that ωB97X-D3(BJ)'s ion lacks is moved to ωB97M-V's vertical ionisation energy, as is any that lies above that, and the others keep Hartree–Fock's energies, which are often too deep. The rates depend strongly on those levels, so they're rougher than the peak. It's the total over all the ions that a collision gives, but leaves out excitation followed by autoionisation. Orbitals of like energies are listed together. Atoms beyond Ne have that basis uncontracted, and SBKJC core potentials, after Huo and Kim (Chem. Phys. Lett. 319, 576). Ionisation from those cores is left out.", "on_G₀W₀'s_levels": "The same sum, on ωB97X-D3(BJ)'s orbitals in that basis, with their binding energies from PySCF's G₀W₀ (density-fitted, by analytic continuation), and with no level moved. Each estimates a band of the photoelectron spectrum, without spin–orbit coupling, though beyond about 20 eV a real band often breaks up into satellites. Levels that DFT puts deeper than 40 eV only keep DFT's energies, and are marked so. A level's make-up is Löwdin's, in the free atoms' orbitals. Each spin has levels of its own, which only roughly stand for the ion's multiplets.", "dipole_and_polarisability": "ωB97M-V without its VV10 term, in PySCF, with all electrons in x2c-TZVPPall and diffuse functions. The polarisability is the electronic part alone, from the dipole in small static fields."}, "checks_against_measurements": ["On 1 measured peak cross section of a transition metal's compound, BEB on Hartree–Fock's levels is off by 0.30 Å² (2.0%), but that is too few to judge. BEB on G₀W₀'s levels is off by 9.7%.", "The rates, and the cross sections away from the peak, aren't checked.", "On 23 measured first photoelectron bands of transition metals' compounds (mostly closed shells), G₀W₀ is off by a mean of 0.25 eV (2.6%) and at most 0.7 eV, which passes the limit of 5% that was set beforehand. Their deeper levels aren't checked.", "On 16 measured polarisabilities (of hydrides, halides, three metallocenes and OsO4), ωB97M-V is off by a mean of 0.31 Å³ (3.6%), which passes the limit of 6% that was set beforehand, as do its trends. It had no case like this one, so this counts as unchecked."], "doubts": ["Some of these results are doubtful; see the notes after them."], "vertical_ionisation_energy_eV": {"ωB97M-V": 9.46, "PBE0-D3(BJ)": 9.22, "r²SCAN-D4": 8.7, "B2GP-PLYP-D3(BJ)": 8.24, "CCSD(T)": 8.8}, "Hartree–Fock_orbitals_[binding_eV,kinetic_eV,electrons]": [[11.0, 22.7, 1], [11.3, 21.4, 1], [12.6, 24.4, 2], [12.7, 37.7, 1], [12.9, 24.5, 1], [12.9, 32.8, 1], [13.3, 29.4, 1], [13.6, 26.4, 1], [13.7, 22.7, 3], [14.1, 23.8, 2], [14.1, 26.7, 2], [14.8, 34.8, 4], [15.4, 26.1, 1], [15.4, 33.1, 1], [15.8, 29.6, 1], [16.1, 20.3, 1], [19.0, 118.6, 1, "moved to the ionisation energy"], [26.9, 13.9, 2], [29.8, 16.7, 4], [30.2, 15.1, 2], [58.0, 74.8, 1], [59.7, 75.4, 2], [62.0, 75.8, 2], [63.4, 75.9, 1], [92.3, 41.5, 1], [95.1, 41.6, 1]], "BEB_cross_section_Å²": {"10 eV": 0.0149, "12 eV": 0.173, "15 eV": 1.46, "20 eV": 5.33, "30 eV": 10.3, "50 eV": 14.5, "70 eV": 15.3, "100 eV": 14.9, "200 eV": 11.7, "500 eV": 6.88, "1000 eV": 4.16}, "its_peak": {"eV": 74, "Å²": 15.3}, "BEB_rate_coefficient_for_Maxwellian_electrons_m³_per_s": {"kT = 2 eV": {"value": 2.2e-16, "with_the_methods'_highest_and_lowest_ionisation_energies": [2.2e-16, 2.6e-16]}, "kT = 3 eV": {"value": 2.3e-15, "with_the_methods'_highest_and_lowest_ionisation_energies": [2.3e-15, 2.4e-15]}, "kT = 5 eV": {"value": 1.8e-14, "with_the_methods'_highest_and_lowest_ionisation_energies": [1.8e-14, 1.8e-14]}, "kT = 10 eV": {"value": 1e-13, "with_the_methods'_highest_and_lowest_ionisation_energies": [1e-13, 1e-13]}}, "on_G₀W₀'s_levels": {"G₀W₀_levels_[binding_eV,kinetic_eV,electrons,make-up]": [[9.8, 86.6, 1, "51% Cl 3p, 40% V 3d"], [10.5, 26.9, 1, "64% S 3p, 28% Cl 3p"], [10.6, 23.3, 1, "69% S 3p, 26% Cl 3p"], [11.8, 25.3, 3, "87% Cl 3p"], [12.0, 31.2, 2, "45% S 3p, 38% Cl 3p"], [12.3, 30.5, 1, "60% Cl 3p, 28% S 3p"], [12.6, 24.1, 3, "83% Cl 3p"], [12.9, 24.8, 1, "90% Cl 3p"], [12.9, 28.2, 2, "82% Cl 3p"], [13.0, 31.9, 1, "74% Cl 3p, 22% V 3d"], [13.1, 53.5, 1, "46% Cl 3p, 37% V 3d"], [13.5, 39.8, 4, "76% Cl 3p, 20% V 3d"], [13.9, 28.4, 1, "82% Cl 3p"], [13.9, 32.4, 1, "79% Cl 3p"], [14.9, 20.9, 1, "55% S 3p, 23% H 1s"], [14.9, 33.1, 1, "45% S 3p, 21% V 3d"], [23.0, 14.0, 2, "72% S 3s"], [25.0, 17.0, 4, "94% Cl 3s"], [25.3, 15.2, 2, "84% Cl 3s"], [50.6, 74.0, 2, "99% V 3p", "DFT's"], [52.1, 74.5, 4, "99% V 3p", "DFT's"], [79.3, 40.9, 2, "98% V 3s", "DFT's"]], "BEB_cross_section_Å²": {"10 eV": 0.00691, "12 eV": 0.313, "15 eV": 2.58, "20 eV": 6.93, "30 eV": 12.5, "50 eV": 16.8, "70 eV": 17.5, "100 eV": 16.9, "200 eV": 13.2, "500 eV": 7.67, "1000 eV": 4.62}, "its_peak": {"eV": 70, "Å²": 17.5}, "BEB_rate_coefficient_for_Maxwellian_electrons_m³_per_s": {"kT = 2 eV": 3.5e-16, "kT = 3 eV": 3.3e-15, "kT = 5 eV": 2.3e-14, "kT = 10 eV": 1.2e-13}, "agreement": "Its first level, at 9.79 eV, is 3% above ωB97M-V's vertical ionisation energy. Its peak is 15% above that on Hartree–Fock's levels, and its rate at kT = 3 eV is 46% above theirs."}, "in_ωB97M-V": {"dipole_moment_D": 1.41, "mean_polarisability_Å³": 15.5}, "atoms_in_ωB97X-D3(BJ)_Å": "V 0.000 0.000 0.000; Cl 0.017 -1.789 -1.151; Cl -1.924 0.911 -0.029; Cl 0.715 -0.197 1.994; S 1.229 1.470 -1.015; H 2.377 0.778 -0.898", "notes_on_the_results": {"doubts": ["ωB97M-V is 0.66 eV from CCSD(T) for the vertical ionisation energy, so the main value is unsure.", "CCSD(T) is unsure, since its triples move it by 1.09 eV for the vertical ionisation energy."]}, "run_times": ["ωB97X-D3(BJ) relaxations of a neutral species, with its vibrations, and its single points in four functionals and with spin–orbit coupling, and its ions at that structure, its Hartree–Fock orbitals and its dipole in small fields, in PySCF (6 atoms): 1,369 s on 4 vCPUs (Intel Xeon).", "ωB97X-D3(BJ) single points of a neutral and its cation, with the neutral's Hartree–Fock orbitals and G0W0 levels, in PySCF (6 atoms): 191 s on 4 vCPUs (AMD EPYC)."]}